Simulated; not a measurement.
{"formula": "AlSn4Se6", "space_group": "P1", "property": "relaxed structure and formation energy", "method": {"name": "r²SCAN+rVV10", "program": "dft"}, "notes": ["The values with spin–orbit coupling rest on a further run, with no atom moved. All the others leave it out.", "The hull is built from a list of measured and predicted phases of these elements, in the same method. Most of those were relaxed by a learned potential and then loosely by DFT, which in a few left the potential's cell as it was.", "A label such as Al1 counts that element's sites, in the structure's order.", "The formation energy is relative to fcc Al, grey Sn and trigonal Se.", "Our list of phases has no other structure of this formula, so none was compared."], "caution": "Some of these results are doubtful; see the notes after them.", "values": {"formation_energy_eV_per_atom": -0.493, "energy_above_hull_meV_per_atom": 100, "cohesive_energy_eV_per_atom": 3.57, "band_gap_eV": 0.48, "gap_is_direct": false, "least_direct_gap_eV": 0.64, "density_g_per_cm3": 4.81, "volume_Å3_per_atom": 30.61, "magnetic_order": "none", "formation_energy_with_spin_orbit_eV_per_atom": -0.486, "band_gap_with_spin_orbit_eV": 0.44, "least_direct_gap_with_spin_orbit_eV": 0.58, "dimensions_of_bonding": 3, "is_polar": true, "nearest_neighbours_Å": {"Al–Se": 2.35, "Sn–Se": 2.53}, "neighbours": {"Al1 and Al2": "4 Se at 2.35 to 2.44 Å [AlSe₄ tetrahedron, angles 97 to 125°]", "Sn1 and Sn8": "5 Se (3 at 2.75 to 2.86 and 2 at 3.22 to 3.47 Å) [more Se from 4.15 Å]", "Sn2": "4 Se at 2.72 to 3.07 Å [SnSe₄, all to one side, with angles of 79 to 158°; 1 more Se at 3.58 Å]", "Sn3": "4 Se (3 at 2.68 to 2.84 and 1 at 3.40 Å) [SnSe₄, all to one side, with angles of 68 to 159°; 1 more Se at 3.70 Å]", "Sn4": "3 Se (1 at 2.72, 1 at 2.78 and 1 at 2.85 Å) [SnSe₃ trigonal pyramid]", "Sn5": "6 Se at 2.82 to 3.26 Å", "Sn6": "4 Se at 2.53 to 2.59 Å [SnSe₄, with angles of 90 to 119°]", "Sn7": "5 Se (3 at 2.68 to 2.89 and 2 at 3.43 to 3.50 Å) [1 more Se at 3.92 Å]", "Se1 and Se4": "1 Al at 2.35 to 2.36 Å and 2 Sn (1 at 2.53 to 2.68 and 1 at 3.07 to 3.26 Å)", "Se2 and Se11": "1 Al at 2.37 to 2.39 Å and 2 Sn at 2.59 to 2.91 Å", "Se3 and Se10": "4 Sn (3 at 2.68 to 2.86 and 1 at 3.22 to 3.23 Å)", "Se5, Se9 and Se12": "1 Al at 2.37 to 2.44 Å and 3 Sn (2 at 2.72 to 2.83 and 1 at 3.16 to 3.43 Å)", "Se6": "3 Sn (1 at 2.55, 1 at 2.84 and 1 at 2.89 Å)", "Se7": "1 Al at 2.37 Å and 4 Sn (2 at 2.80 to 3.03 and 2 at 3.40 to 3.47 Å)", "Se8": "3 Sn (1 at 2.57, 1 at 2.75 and 1 at 2.85 Å)"}, "shortest_distances_of_other_pairs_Å": {"Al–Sn": 3.49, "Sn–Sn": 3.79}, "lowest_mixture_of_other_formulas": [{"formula": "SnSe", "space_group": "Pnma", "share_of_atoms": 0.591, "formation_energy_eV_per_atom": -0.478, "structure_is_from": "the Materials Project"}, {"formula": "Al4SnSe7", "space_group": "Pc", "share_of_atoms": 0.273, "formation_energy_eV_per_atom": -0.917, "structure_is_by_analogy": true}, {"formula": "SnSe2", "space_group": "P-3m1", "share_of_atoms": 0.136, "formation_energy_eV_per_atom": -0.443, "structure_is_from": "the Materials Project"}], "energy_above_that_mixture_meV_per_atom": 100}, "structure": {"cell": {"a": 7.156, "b": 9.18, "c": 11.856, "alpha": 77.67, "beta": 74.06, "gamma": 64.78}, "sites": [["Al", "1a", 0, 0, 0], ["Al", "1a", 0.4773, 0.5372, 0.5078], ["Sn", "1a", 0.0597, 0.5085, 0.4183], ["Sn", "1a", 0.1219, 0.7243, 0.7527], ["Sn", "1a", 0.4033, 0.393, 0.1041], ["Sn", "1a", 0.5072, 0.0178, 0.5462], ["Sn", "1a", 0.5255, 0.8532, 0.2652], ["Sn", "1a", 0.5485, 0.959, 0.9212], ["Sn", "1a", 0.7775, 0.3629, 0.7977], ["Sn", "1a", 0.8709, 0.1909, 0.3197], ["Se", "1a", 0.072, 0.0602, 0.7924], ["Se", "1a", 0.1975, 0.4617, 0.6228], ["Se", "1a", 0.2826, 0.1917, 0.2792], ["Se", "1a", 0.3154, 0.8266, 0.063], ["Se", "1a", 0.3032, 0.8249, 0.5345], ["Se", "1a", 0.426, 0.2667, 0.8993], ["Se", "1a", 0.5623, 0.5058, 0.3047], ["Se", "1a", 0.7119, 0.8178, 0.7318], ["Se", "1a", 0.796, 0.355, 0.566], ["Se", "1a", 0.8263, 0.8451, 0.3801], ["Se", "1a", 0.8358, 0.8093, 0.0463], ["Se", "1a", 0.8358, 0.2488, 0.0848]], "relaxed_in": "r²SCAN+rVV10", "before_relaxation": {"source": "a calculated one from the Alexandria database", "space_group": "P1", "cell": {"a": 7.364, "b": 9.163, "c": 12.05, "alpha": 78.6, "beta": 73.46, "gamma": 66.44}, "sites": [["Al", "1a", 0, 0, 0], ["Al", "1a", 0.4807, 0.5287, 0.514], ["Sn", "1a", 0.069, 0.504, 0.4237], ["Sn", "1a", 0.1091, 0.7232, 0.7574], ["Sn", "1a", 0.4181, 0.3875, 0.1131], ["Sn", "1a", 0.5111, 0.0105, 0.5601], ["Sn", "1a", 0.5237, 0.8564, 0.2761], ["Sn", "1a", 0.552, 0.9521, 0.9284], ["Sn", "1a", 0.7849, 0.3533, 0.7994], ["Sn", "1a", 0.868, 0.1934, 0.318], ["Se", "1a", 0.0729, 0.0531, 0.7931], ["Se", "1a", 0.2055, 0.4466, 0.6269], ["Se", "1a", 0.2738, 0.1984, 0.2927], ["Se", "1a", 0.2997, 0.8344, 0.0685], ["Se", "1a", 0.3133, 0.8146, 0.5412], ["Se", "1a", 0.4375, 0.2597, 0.9065], ["Se", "1a", 0.5563, 0.5066, 0.31], ["Se", "1a", 0.7098, 0.8063, 0.7389], ["Se", "1a", 0.793, 0.3528, 0.566], ["Se", "1a", 0.8177, 0.8538, 0.3833], ["Se", "1a", 0.8292, 0.8098, 0.0497], ["Se", "1a", 0.8399, 0.2517, 0.0831]]}}, "notes_on_the_results": {"notes": ["DFT reaches this structure both by itself and after a learned potential has taken the relaxation's first steps. No distortion of lower symmetry was looked for, except any that an order of spins or orbitals brings, so the crystal may be unstable against one.", "With a gap as narrow as this crystal's, r²SCAN+rVV10 can put the wrong valley lowest, as it does in Ge.", "Through its 4 Se, Al1 shares an edge with 1 Sn, and corners with 7 Sn. Through its 4 Se, Al2 shares edges with 4 Sn, and corners with 5 Sn. Through its 3 to 6 Se, each Sn shares edges with 0 to 1 Al and 0 to 3 Sn, and corners with 1 to 2 Al and 4 to 9 Sn (Sn–Se–Sn 79 to 174°).", "No moments survive from a start with parallel spins.", "The band gap is indirect, from a point near k = (−0.1, 0.22, 0.02) to the zone-boundary point k = (0, 0.5, 0). At their nearest, the two edges' k-points lie 0.20 Å⁻¹ apart. The least direct gap lies at a point near k = (0, 0.33, 0.02). Here k is in the reciprocal axes of the conventional cell.", "In r²SCAN+rVV10, a gap as narrow as this crystal's is often half the real one, or less."], "on_the_method": {"known_error": "On compounds with a large volume per atom in our tests, it missed measured formation enthalpies by 0.06 eV per atom and volumes by 1.7% on average. Its competing phases and elements may have used any of our builds. Put on one zero, their energies agreed within 0.13 meV per atom in nine of ten, but about one magnetic run in fifty ended in another state."}}, "run_times": {"relaxation_and_ground_state": ["The learned potential PET-MAD, first guess at the structure, which DFT may not use (22 atoms): 13 s on 4 vCPUs (AMD EPYC).", "r²SCAN+rVV10 single point, 4 runs (22 atoms): from 16 s (24 k-points) to 28 s (72 k-points) on 16 vCPUs (AMD EPYC), summing to 86 s.", "r²SCAN+rVV10 relaxation, 2 runs (22 atoms): 29 s (18 k-points, 8 steps) and 75 s (32 k-points, 9 steps) on 16 vCPUs (AMD EPYC).", "r²SCAN+rVV10 single point with band energies, 2 runs (22 atoms, 48 k-points): 53 s (bands at 52 k-points) and 81 s (bands at 129 k-points) on 16 vCPUs (AMD EPYC).", "r²SCAN+rVV10+SOC single point with band energies (22 atoms, 24 k-points, bands at 14 k-points): 67 s on 16 vCPUs (AMD EPYC).", "Together these used 1.8 vCPU-hours."]}}